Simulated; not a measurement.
{"material": "amorphous Zr₇₃W₂₇", "nominal_atomic_percent": {"W": 27.0, "Zr": 73.0}, "how_its_cells_were_made": "The learned potential PET-MAD-S 1.6 cooled 6 melts of about 100 atoms (starting temperature 2100 to 2700 K) at 17 to 57 K/ps, with its pressure corrected to DFT's, to 45% of their starting temperature, and then to 300 K in a few ps. VASP, in r²SCAN at one k-point, without spin, then relaxed each glass's atoms and volume at 0 K. So fast a quench leaves more disorder than a real glass has, and the composition may really crystallise or unmix.", "cell": "Number 3 of 6. One cell's values scatter about the glass's.", "atoms_in_the_cell": {"W": 27, "Zr": 73}, "structure": {"method": "A learned potential's quench, relaxed in r²SCAN by VASP.", "cubic_cell_side_angstrom": 12.864, "positions_angstrom": {"W": [[10.37, 7.46, 6.6], [3.95, 0.4, 9.87], [4.98, 12.31, 4.49], [2.4, 1.99, 10.99], [9.02, 9.47, 7.66], [10.05, 11.87, 8.16], [6.66, 3.31, 7.01], [4.59, 3.61, 11.26], [7.8, 12.13, 3.19], [8.86, 0.45, 10.71], [7.5, 11.72, 8.82], [7.12, 9.42, 9.95], [9.68, 2.93, 10.04], [2.84, 5.37, 4.93], [1.71, 9.49, 9.95], [5.21, 3.89, 0.98], [1.91, 4.49, 10.51], [3.61, 3.95, 2.95], [6.3, 10.13, 3.87], [3.75, 10.42, 5.95], [4.75, 6.15, 2.27], [1.48, 10.35, 7.31], [11.29, 2.75, 7.8], [9.76, 6.8, 1.57], [1.66, 6.99, 10.34], [4.12, 5.78, 9.74], [0.22, 9.38, 3.15]], "Zr": [[9.29, 4.66, 7.33], [6.22, 11.31, 11.59], [0.09, 7.67, 7.95], [11.18, 4.38, 1.82], [5.74, 0.26, 7.08], [4.43, 1.2, 12.81], [7.62, 1.87, 5.01], [12.41, 1.31, 2.76], [4.25, 2.51, 5.41], [9.5, 10.48, 10.89], [10.6, 12.3, 0.47], [11.75, 7.94, 11.05], [11.28, 9.01, 1.05], [1.0, 2.44, 8.57], [6.26, 6.01, 12.09], [1.77, 8.74, 0.1], [4.33, 10.79, 8.92], [0.93, 2.36, 5.54], [6.19, 4.59, 4.24], [9.15, 8.97, 4.13], [11.46, 0.51, 10.17], [1.94, 5.26, 7.66], [2.04, 3.48, 0.56], [12.23, 5.17, 6.19], [10.78, 11.28, 3.15], [6.24, 9.74, 6.8], [3.17, 10.0, 3.19], [9.34, 1.64, 2.65], [11.84, 10.09, 8.86], [9.27, 5.65, 4.27], [8.77, 1.41, 7.73], [11.91, 5.25, 9.35], [8.13, 10.18, 1.35], [2.82, 0.16, 6.95], [0.72, 0.78, 12.85], [10.17, 2.15, 12.76], [0.78, 4.2, 3.38], [6.29, 7.33, 8.88], [4.96, 5.49, 6.84], [5.03, 8.66, 1.01], [0.02, 6.09, 0.07], [5.86, 1.67, 2.73], [12.6, 12.84, 7.18], [4.34, 8.5, 10.96], [10.81, 3.15, 4.86], [12.71, 10.73, 11.77], [8.34, 8.02, 12.32], [11.56, 9.97, 5.83], [1.44, 8.19, 5.33], [1.96, 6.93, 2.6], [8.01, 4.53, 1.76], [7.03, 4.47, 9.48], [7.18, 7.39, 2.67], [1.01, 11.47, 1.61], [4.63, 7.75, 4.68], [5.08, 11.68, 1.68], [4.1, 2.97, 8.51], [8.33, 11.59, 5.82], [3.31, 8.04, 7.88], [3.27, 6.1, 12.67], [11.75, 7.11, 3.67], [10.68, 0.39, 5.22], [6.45, 1.46, 9.95], [9.79, 5.26, 11.84], [7.39, 3.1, 12.15], [1.4, 12.25, 9.63], [12.36, 3.32, 11.46], [9.33, 7.27, 9.38], [7.62, 7.11, 6.1], [1.09, 11.7, 4.69], [2.8, 0.98, 2.86], [7.6, 0.31, 0.51], [3.11, 11.31, 12.02]]}}, "density": {"method": "The volume that VASP's r²SCAN gave after the learned potential's quench.", "known_error": "Against 31 measured amorphous metals it was 3% high on average, and its root-mean-square error in a change was 9%.", "g_per_cm3": 9.07}, "resistivity": {"method": "Calculated by the Kubo–Greenwood formula, in r²SCAN without spin, by our plane-wave PAW DFT code, at 500 eV on a shifted 3×3×3 mesh. The formula's delta function is broadened to a half-width of 0.1 eV at 1/e of its height. The conductivity is averaged over the axes. The structure is VASP's relaxed one, with no thermal motion, so the temperature enters only by the Fermi function. Spin–orbit coupling, localisation beyond the cell, and a real sample's impurities, voids and surfaces are left out.", "known_error": "It narrowly missed our bar on 93 measured amorphous metals with under 40% of Mn, Fe and Co. It was about 10% low on average, and the root-mean-square error of the logarithm was 26% (32% among films), against 53% for one constant. By a split made afterwards, the 71 that are based on transition metals give 21% against 28%, with 83% of clearly different pairs in the right order, where our bar is 85%. All ten that measure over 300 µΩ cm came out at 0.4 to 0.7 of that. Only one of the 93 held nitrogen, and none was a boride or phosphide of an early transition metal.", "at_300_k_microohm_cm": 140.0, "at_other_broadenings_microohm_cm": {"0.05 eV": 145.0, "0.2 eV": 138.0, "0.4 eV": 133.0}, "notes_on_the_results": {"cautions": ["Among the checked alloys that were calculated at 100 to 200 µΩ cm, one constant did as well as this method (22%), so a small difference from another such alloy may not be real."]}}, "density_of_states": {"method": "Our sums over the same levels, in r²SCAN without spin, by our plane-wave PAW DFT code, each broadened by exp(−x²/s²) with s = 0.15 eV, and counting both spins.", "known_error": "It wasn't checked against measurements. A measured Sommerfeld coefficient is larger than the bare one, by the electrons' coupling to vibrations and spins.", "at_the_fermi_level_per_ev_and_atom": 1.0}, "run_times": ["r²SCAN ground state and Kubo–Greenwood sums in our DFT code (100 atoms): 431 s on 16 vCPUs (AMD EPYC)."]}